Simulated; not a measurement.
{"formula": "Mg2Ta2Ir3", "space_group": "R-3m", "property": "Bader charges", "method": {"name": "r²SCAN, with Bader's analysis of the density", "program": "our DFT code", "known_error": "In our tests on over 100 crystals, our DFT code's and VASP's mean charges of an element differed by 0.01 e in the median, and by about 0.3 e at most, in perchlorates, where our DFT code's match a calculation with all the electrons."}, "notes": ["Sites are numbered by element in the order of the structure's list, and are given only where an element's atoms differ by 0.05 e or more.", "A Bader charge is not an oxidation state: in a salt it's usually smaller, and in an alloy it also counts how the atoms share the space.", "Our own script averages the atoms' charges, and gives any maximum of the density on a bond between two like atoms of a non-metal or metalloid to those atoms.", "Electrons between the atoms, as in an electride, count as an atom's unless the density has a maximum there.", "The values leave out spin–orbit coupling."], "values": {"mean_charges_e": {"Mg": 1.56, "Ta": 1.53, "Ir": -2.06}, "charges_of_unlike_sites_e": {"Ir1": -1.26, "Ir2": -2.46}, "mean_basin_volumes_Å3": {"Mg": 6.4, "Ta": 14.2, "Ir": 27.4}}, "structure": {"cell": {"a": 4.435, "c": 21.696}, "sites": [["Mg", "6c", 0, 0, 0.1323], ["Ta", "6c", 0, 0, 0.3829], ["Ir", "3a", 0, 0, 0], ["Ir", "6c", 0, 0, 0.2616]], "relaxed_in": "r²SCAN", "starting_structure": "a calculated one from the Alexandria database"}, "ground_state": {"method": "r²SCAN", "program": "our DFT code", "energy_above_hull_meV_per_atom": 50, "magnetic_order": "none"}, "run_times": {"this_property": ["Our DFT code, r²SCAN single point with Bader charges (7 atoms, 864 k-points): 22 s on 4 vCPUs (AMD EPYC)."]}}